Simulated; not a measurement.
{"step": "CHCHC(O)CHCCHC* → CCHC(O)CHCCHC* + H*", "face": "Ru(0001)", "about": "Part of a network of reactions for the thermal atomic layer deposition of Ru on itself. The slab was cut from the crystal at rev-vdW-DF2's lattice (a = 2.711, c = 4.276 Å), and is 6.4 Å thick, with its lowest 50% of atoms held. In rev-vdW-DF2's tests of this slab with Cl, CO and an adatom, a finer k-mesh than the energies' moved an energy of adsorption by up to 0.01 eV (0.5%), a wider cell (where the site was the same) by 0.01 eV (0.6%), and more held layers by 0.07 eV (3.3%), where the percentages are of those energies' mean size.", "method": "Plane-wave PAW DFT in our DFT code. rev-vdW-DF2 made the structures and vibrations, from starts that learned potentials proposed, and r²SCAN+rVV10, optB88-vdW and RPBE are single points on those structures. optB88-vdW is close kin to rev-vdW-DF2, so their agreement shows little, and RPBE has no dispersion, so it binds large fragments too weakly. A star marks what is adsorbed. Each fragment is alone in its cell on a clean face, where a film that grows is crowded and rough. Energies are electronic, with no zero-point energy unless they say so. The slab is Ru64, with its lowest 32 atoms held, in a cell of 1.02 nm² by 22.5 Å, with a dipole correction. Its k-mesh is 2×2 shifted for structures and 3×3 shifted for energies, which are extrapolated from a Gaussian smearing of 0.2 eV. Each energy had a search for lower electronic states. rev-vdW-DF2's also tested for a magnet, and the other methods have spin only where it found one. Wavenumbers are with the slab held still, so by the reduced mass the stretch of a bond to one of its atoms is too low, by up to about half where that atom is much the lighter. Reactants and products are each at their lowest found, and apart, from runs that aren't among those timed here. Atoms count as bonded within 1.22 times the sum of their covalent radii plus 0.1 Å, and hollows of different stacking aren't told apart.", "search": "The learned potential PET-MAD began 18 scans and 40 guesses with the bonds half made, and refined the lowest, which it also tried at 24 other places. Another learned potential climbed from 32 copies of the lowest tops. DFT tried 2 of the lowest paths, and a lower one may exist. Moves between sites and conformers are taken to be faster than the step. One calculator jumped between all these structures, which is the likely cause of any warning on its trajectory's energy.", "known_errors": ["Against 15 barriers of small molecules on Ru, Rh, Ir and NiAl, derived from measurements (three are those of functionals that match molecular beams, one of them RPBE), the mean absolute error was 0.41 eV (46% of the mean size) in rev-vdW-DF2, 0.50 (55%) in r²SCAN+rVV10, 0.35 (39%) in optB88-vdW and 0.16 (18%) in RPBE. On average rev-vdW-DF2 put the 7 from the gas 0.56 eV (77%) too low, the 5 splittings on the surface 0.29 eV (31%) too low and the 3 recombinations 0.28 eV (22%) too high. In rev-vdW-DF2, 29 differences between them of over 0.2 eV (0.87 on average) were 58% off, and 86% had the right sign. So rev-vdW-DF2 missed our pass mark (0.2 eV and 25%, with differences under 50% off and 85% right in sign). RPBE met it. Trends between faces are barely tested. No measured case had a halogen, a precursor or a large ligand, or was on Mo or a silicide.", "A random 162 steps were searched again on PET-MAD alone, about three times as hard and from another seed. In rev-vdW-DF2 its top was over 0.1 eV lower (about 14% of a typical barrier) in 24, and that much higher in 11. Only 10 of the lower ones were converged saddles that lead to the products, and those were at most 0.5 eV lower.", "As a test of the program alone, VASP made r²SCAN+rVV10 single points on the same structures for 1099 steps of smaller fragments without spin. Its barriers differed from our DFT code's by a mean 0.004 eV (0.6% of their mean size), and by at most 0.03."], "outcome": "The top is a saddle that was converged on DFT's forces, with a negative curvature along its mode. DFT relaxations from its two sides gave the structures before and after it. Those could stop at 0.05 eV/Å, so either may be a shelf and no true minimum.", "top_above_the_reactants_eV": {"rev-vdW-DF2": 0.26, "r²SCAN+rVV10": 0.26, "optB88-vdW": 0.29, "RPBE": 0.27, "range": "0.03 eV, 11% of their mean size (0.03 eV without RPBE)"}, "reaction_energy_eV": {"rev-vdW-DF2": -0.35, "r²SCAN+rVV10": -0.4, "optB88-vdW": -0.32, "RPBE": -0.33, "range": "0.08 eV, 23% of their mean size (0.08 eV without RPBE)", "signs": "agree"}, "rates": {"about": "By transition-state theory, at kT/h over the highest in free energy of the top and the two sides, with no tunnelling, diffusion or count of equivalent paths. Where two fragments meet, a constant is per site, and is to be multiplied by both coverages. The adsorbate's atoms vibrate harmonically on a rigid slab, with imaginary modes and those under 50 cm⁻¹ raised to that, which understates the entropy of what is loosely bound.", "°C": [200, 300, 400], "forward": {"rev-vdW-DF2_zero_point_change_to_the_top_eV": -0.11, "rev-vdW-DF2_prefactor_over_the_top_at_300_°C_per_s": "1.1e+13", "log10_rate_constant_per_s": {"rev-vdW-DF2": [11.4, 11.7, 12.0], "r²SCAN+rVV10": [11.4, 11.8, 12.0], "optB88-vdW": [11.0, 11.4, 11.7], "RPBE": [11.2, 11.6, 11.9], "range": [0.4, 0.4, 0.3], "range_without_RPBE": [0.4, 0.4, 0.3]}}, "backward": {"rev-vdW-DF2_zero_point_change_to_the_top_eV": -0.02, "rev-vdW-DF2_prefactor_over_the_top_at_300_°C_per_s": "1.2e+13", "log10_rate_constant_per_s": {"rev-vdW-DF2": [6.7, 7.9, 8.7], "r²SCAN+rVV10": [6.3, 7.5, 8.4], "optB88-vdW": [6.8, 7.9, 8.7], "RPBE": [6.8, 7.9, 8.8], "range": [0.5, 0.4, 0.4], "range_without_RPBE": [0.5, 0.4, 0.3]}}}, "in_rev-vdW-DF2": {"apart": {"CHCHC(O)CHCCHC*": "C to 3 Ru (×3); C to 1 Ru (×4); O to 1 Ru; H to 1 Ru", "CCHC(O)CHCCHC*": "C to 3 Ru (×3); C to 1 Ru (×4); O to 1 Ru", "H*": "H to 3 Ru"}, "along_the_path": {"before": {"eV_against_the_top_on_the_structures_mesh": -0.27, "parting_C11–H12_Å": 1.16, "bonded": "C to 3 Ru (×3); C to 1 Ru (×4); O to 1 Ru; H to 1 Ru"}, "top": {"eV_against_the_top_on_the_structures_mesh": 0.0, "parting_C11–H12_Å": 1.6, "bonded": "C to 3 Ru (×3); C to 1 Ru (×4); O to 1 Ru; H to 1 Ru"}, "after": {"eV_against_the_top_on_the_structures_mesh": -0.56, "parting_C11–H12_Å": 3.12, "bonded": "C to 3 Ru (×3); C to 1 Ru (×4); O to 1 Ru; H to 3 Ru"}}, "at_the_top": {"bonds_to_the_slab_Å": {"C1–Ru(s)": [2.0, 2.04, 2.07], "C2–Ru(s)": [2.18], "C4–Ru(s)": [2.08, 2.27, 2.53], "C5–Ru(s)": [2.18], "C7–Ru(s)": [2.51], "O8–Ru(s)": [2.17], "C9–Ru(s)": [2.15], "C11–Ru(s)": [2.02, 2.03, 2.1], "H12–Ru(s)": [1.68]}, "own_bonds_Å": {"C1–C2": 1.45, "C2–C4": 1.45, "C4–C5": 1.46, "C5–C7": 1.47, "C7–O8": 1.32, "C7–C9": 1.48, "C9–C11": 1.43}, "bader_charge_e": -1.7, "bader_charges_e": {"C1": -0.5, "C2": -0.08, "C4": -0.23, "C5": -0.13, "C7": 0.66, "O8": -1.06, "C9": -0.1, "C11": -0.41}, "work_function_eV": {"clean": 5.3, "with_it": 4.89}, "d_band_centre_of_the_bonded_atoms_when_clean_eV": -1.46, "largest_move_of_a_slab_atom_Å": 0.2, "wavenumbers_cm-1": "801i 153 224 260 279 338 395 412 427 461 464 475 498 507 533 561 577 624 688 758 781 823 874 1050 1097 1112 1129 1198 1225 1260 1271 1322 1804 3003 3016 3055", "structure_Å": "C1 0.00 0.00 1.28; C2 1.12 -0.41 2.10; H3 1.01 -1.17 2.88; C4 2.44 0.08 1.72; C5 3.68 -0.59 2.11; H6 3.65 -1.51 2.70; C7 4.98 0.08 2.09; O8 6.09 -0.61 2.20; C9 5.05 1.55 2.08; H10 5.83 2.02 2.70; C11 4.06 2.28 1.35; H12 4.13 3.82 1.78; Ru(s) 1.34 -0.91 -0.01; Ru(s) -0.03 1.60 0.07; Ru(s) -1.43 -0.88 0.13; Ru(s) 4.01 -0.89 -0.02; Ru(s) 2.62 1.48 0.19; Ru(s) 6.73 -0.86 0.13; Ru(s) 5.42 1.50 -0.04; Ru(s) 4.02 3.88 0.11"}}, "run_times": ["a search for a fragment's poses with the learned potential PET-MAD (76 atoms): 202 s on 16 vCPUs (AMD EPYC).", "a search for a step's saddles with the learned potential PET-MAD (76 atoms): 616 s on 16 vCPUs (AMD EPYC).", "rev-vdW-DF2 search for a saddle and its ends in our DFT code, with the learned potential PET-MAD choosing the steps (76 atoms): 415 s on 16 vCPUs (AMD EPYC).", "rev-vdW-DF2 relaxation of a slab in our DFT code (64 atoms): 29 s on 16 vCPUs (AMD EPYC).", "rev-vdW-DF2 single point on a slab in our DFT code, with a search for lower electronic states, 3 runs (64 to 76 atoms): 16 to 310 s each on 16 vCPUs (AMD EPYC).", "r²SCAN+rVV10 single point on a slab in our DFT code, with a search for lower electronic states, 2 runs (64 to 76 atoms): 130 to 201 s each on 16 vCPUs (AMD EPYC).", "optB88-vdW single point on a slab in our DFT code, with a search for lower electronic states, 2 runs (64 to 76 atoms): 32 to 46 s each on 16 vCPUs (AMD EPYC).", "RPBE single point on a slab in our DFT code, with a search for lower electronic states, 2 runs (64 to 76 atoms): 24 to 42 s each on 16 vCPUs (AMD EPYC).", "searches for saddles and their ends with a learned potential, and not DFT (76 atoms): 21 s on one shared H100.", "rev-vdW-DF2 force constants of an adsorbate by finite differences in our DFT code, 2 runs (76 atoms): 385 to 573 s each on 16 vCPUs (AMD EPYC)."]}